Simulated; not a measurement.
{"series": "CH2C(O)CHC(CH2)O* → CH2C(O)CHC(CH)O* + H*, on the clean faces of conductors", "what_changes": "the face", "about": "These values are gathered from the members' own records, and the series may have further members that aren't given here. A pair of members is compared in the methods that have both. The methods disagree on it if two put it in opposite orders, each by more than any stated margin, and it's otherwise too close to tell if one is within that margin. Signs are counted likewise. A percentage is null where the mean size is within the margin. Agreement between methods doesn't show that they're right.", "quantities": [{"quantity": "the reaction's energy, in eV", "methods_and_checks": ["Plane-wave PAW DFT. rev-vdW-DF2 made the structures and vibrations, from starts that learned potentials proposed, and r²SCAN+rVV10, optB88-vdW and RPBE are single points on those structures. optB88-vdW is close kin to rev-vdW-DF2, so their agreement shows little, and RPBE has no dispersion, so it binds large fragments too weakly. A star marks what is adsorbed. Each fragment is alone in its cell on a clean face, where a film that grows is crowded and rough. Energies are electronic, with no zero-point energy unless they say so. Against 9 binding energies of H, O and small molecules on Ru, Rh and Ir, derived from measurements, the mean absolute error was 0.33 eV (29% of the mean size) in rev-vdW-DF2, 0.49 (43%) in r²SCAN+rVV10, 0.33 (29%) in optB88-vdW and 0.29 (25%) in RPBE. In rev-vdW-DF2, all of them were too strong. RPBE's error is mostly that of NH₃ and two alkanes, which it binds too weakly or not at all. In rev-vdW-DF2, 7 differences between them of over 0.2 eV (0.61 on average) were 25% off, and 100% had the right sign. So rev-vdW-DF2 missed our pass mark (0.2 eV and 25%, with differences under 50% off and 85% right in sign). Trends between faces are barely tested. No measured case had a halogen, a precursor or a large ligand, or was on Mo or a compound."], "members": [{"member": "Co(0001)", "note": "CH2C(O)CHC(CH)O* changes the cell's moment by -1.7 μB in rev-vdW-DF2, but by +0.5 in r²SCAN+rVV10, so their magnetic states may differ.", "rev-vdW-DF2": 0.21, "r²SCAN+rVV10": 0.13, "optB88-vdW": 0.27, "RPBE": 0.32}, {"member": "Ir(100)", "rev-vdW-DF2": -0.07, "r²SCAN+rVV10": -0.11, "optB88-vdW": 0.02, "RPBE": -0.08}, {"member": "Mo(111)", "rev-vdW-DF2": 0.02, "r²SCAN+rVV10": 0.0, "optB88-vdW": 0.04, "RPBE": 0.04}, {"member": "Mo(321)", "rev-vdW-DF2": -0.73, "r²SCAN+rVV10": -0.85, "optB88-vdW": -0.66, "RPBE": -0.54}, {"member": "Pt(111)", "rev-vdW-DF2": 0.14, "r²SCAN+rVV10": 0.17, "optB88-vdW": 0.23, "RPBE": -0.01}, {"member": "Rh(100)", "rev-vdW-DF2": 0.24, "r²SCAN+rVV10": 0.24, "optB88-vdW": 0.32, "RPBE": 0.25}, {"member": "Rh(111)", "rev-vdW-DF2": 0.54, "r²SCAN+rVV10": 0.63, "optB88-vdW": 0.62, "RPBE": 0.38}, {"member": "Rh(211)", "rev-vdW-DF2": -0.08, "r²SCAN+rVV10": -0.18, "optB88-vdW": 0.03, "RPBE": 0.11}, {"member": "Ru(0001)", "rev-vdW-DF2": 0.43, "r²SCAN+rVV10": 0.42, "optB88-vdW": 0.56, "RPBE": 0.59}, {"member": "Ru(10-11)", "rev-vdW-DF2": 0.13, "r²SCAN+rVV10": 0.07, "optB88-vdW": 0.28, "RPBE": 0.34}, {"member": "RuAl(110)", "rev-vdW-DF2": -0.18, "r²SCAN+rVV10": -0.35, "optB88-vdW": -0.13, "RPBE": -0.26}], "agreement": {"margin": 0.05, "all methods but RPBE": {"on_each_member's_sign": {"agree": 8, "disagree": 0, "too_close_to_tell": 3}, "on_each_pair's_order": {"agree": 47, "disagree": 0, "too_close_to_tell": 8}}, "all methods": {"on_each_member's_sign": {"agree": 7, "disagree": 1, "too_close_to_tell": 3}, "on_each_pair's_order": {"agree": 43, "disagree": 7, "too_close_to_tell": 5}}, "r²SCAN+rVV10 against rev-vdW-DF2": {"on_each_member's_sign": {"agree": 10, "disagree": 0, "too_close_to_tell": 1}, "on_each_pair's_order": {"agree": 51, "disagree": 0, "too_close_to_tell": 4}, "mean_difference": -0.0436, "mean_absolute_difference_as_percent_of_the_mean_size": 26.0, "mean_absolute_difference_in_changes_between_members_as_percent_of_their_mean_size": 22.8}, "optB88-vdW against rev-vdW-DF2": {"on_each_member's_sign": {"agree": 8, "disagree": 0, "too_close_to_tell": 3}, "on_each_pair's_order": {"agree": 47, "disagree": 0, "too_close_to_tell": 8}, "mean_difference": 0.0845, "mean_absolute_difference_as_percent_of_the_mean_size": 33.6, "mean_absolute_difference_in_changes_between_members_as_percent_of_their_mean_size": 11.2}, "RPBE against rev-vdW-DF2": {"on_each_member's_sign": {"agree": 8, "disagree": 1, "too_close_to_tell": 2}, "on_each_pair's_order": {"agree": 45, "disagree": 4, "too_close_to_tell": 6}, "mean_difference": 0.0445, "mean_absolute_difference_as_percent_of_the_mean_size": 46.6, "mean_absolute_difference_in_changes_between_members_as_percent_of_their_mean_size": 42.8}}}, {"quantity": "the barrier, as the rise from the reactants to the highest of them, the top and the products, in eV", "methods_and_checks": ["Plane-wave PAW DFT. rev-vdW-DF2 made the structures and vibrations, from starts that learned potentials proposed, and r²SCAN+rVV10, optB88-vdW and RPBE are single points on those structures. optB88-vdW is close kin to rev-vdW-DF2, so their agreement shows little, and RPBE has no dispersion, so it binds large fragments too weakly. A star marks what is adsorbed. Each fragment is alone in its cell on a clean face, where a film that grows is crowded and rough. Energies are electronic, with no zero-point energy unless they say so. Against 15 barriers of small molecules on Ru, Rh, Ir and NiAl, derived from measurements (three are those of functionals that match molecular beams, one of them RPBE), the mean absolute error was 0.41 eV (46% of the mean size) in rev-vdW-DF2, 0.50 (55%) in r²SCAN+rVV10, 0.35 (39%) in optB88-vdW and 0.16 (18%) in RPBE. On average rev-vdW-DF2 put the 7 from the gas 0.56 eV (77%) too low, the 5 splittings on the surface 0.29 eV (31%) too low and the 3 recombinations 0.28 eV (22%) too high. In rev-vdW-DF2, 29 differences between them of over 0.2 eV (0.87 on average) were 58% off, and 86% had the right sign. So rev-vdW-DF2 missed our pass mark (0.2 eV and 25%, with differences under 50% off and 85% right in sign). RPBE met it. Trends between faces are barely tested. No measured case had a halogen, a precursor or a large ligand, or was on Mo or a silicide."], "members": [{"member": "Co(0001)", "note": "CH2C(O)CHC(CH)O* changes the cell's moment by -1.7 μB in rev-vdW-DF2, but by +0.5 in r²SCAN+rVV10, so their magnetic states may differ.", "rev-vdW-DF2": 0.79, "r²SCAN+rVV10": 0.98, "optB88-vdW": 0.86, "RPBE": 0.91}, {"member": "Ir(100)", "rev-vdW-DF2": 0.61, "r²SCAN+rVV10": 0.63, "optB88-vdW": 0.7, "RPBE": 0.6}, {"member": "Mo(111)", "rev-vdW-DF2": 0.93, "r²SCAN+rVV10": 1.04, "optB88-vdW": 1.01, "RPBE": 0.99}, {"member": "Mo(321)", "rev-vdW-DF2": 0.47, "r²SCAN+rVV10": 0.46, "optB88-vdW": 0.58, "RPBE": 0.72}, {"member": "Pt(111)", "rev-vdW-DF2": 0.85, "r²SCAN+rVV10": 0.95, "optB88-vdW": 0.93, "RPBE": 0.68}, {"member": "Rh(100)", "rev-vdW-DF2": 0.77, "r²SCAN+rVV10": 0.81, "optB88-vdW": 0.86, "RPBE": 0.78}, {"member": "Rh(111)", "rev-vdW-DF2": 1.13, "r²SCAN+rVV10": 1.24, "optB88-vdW": 1.2, "RPBE": 0.99}, {"member": "Rh(211)", "rev-vdW-DF2": 0.58, "r²SCAN+rVV10": 0.55, "optB88-vdW": 0.69, "RPBE": 0.78}, {"member": "Ru(0001)", "rev-vdW-DF2": 0.96, "r²SCAN+rVV10": 0.98, "optB88-vdW": 1.09, "RPBE": 1.13}, {"member": "Ru(10-11)", "rev-vdW-DF2": 0.85, "r²SCAN+rVV10": 0.87, "optB88-vdW": 0.98, "RPBE": 1.03}, {"member": "RuAl(110)", "rev-vdW-DF2": 0.29, "r²SCAN+rVV10": 0.21, "optB88-vdW": 0.35, "RPBE": 0.22}], "agreement": {"margin": 0.05, "all methods but RPBE": {"on_each_member's_sign": {"agree": 11, "disagree": 0}, "on_each_pair's_order": {"agree": 46, "disagree": 2, "too_close_to_tell": 7}}, "all methods": {"on_each_member's_sign": {"agree": 11, "disagree": 0}, "on_each_pair's_order": {"agree": 38, "disagree": 9, "too_close_to_tell": 8}}, "r²SCAN+rVV10 against rev-vdW-DF2": {"on_each_member's_sign": {"agree": 11, "disagree": 0}, "on_each_pair's_order": {"agree": 47, "disagree": 1, "too_close_to_tell": 7}, "mean_difference": 0.0445, "mean_absolute_difference_as_percent_of_the_mean_size": 8.9, "mean_absolute_difference_in_changes_between_members_as_percent_of_their_mean_size": 31.5}, "optB88-vdW against rev-vdW-DF2": {"on_each_member's_sign": {"agree": 11, "disagree": 0}, "on_each_pair's_order": {"agree": 50, "disagree": 0, "too_close_to_tell": 5}, "mean_difference": 0.0927, "mean_absolute_difference_as_percent_of_the_mean_size": 12.4, "mean_absolute_difference_in_changes_between_members_as_percent_of_their_mean_size": 10.0}, "RPBE against rev-vdW-DF2": {"on_each_member's_sign": {"agree": 11, "disagree": 0}, "on_each_pair's_order": {"agree": 41, "disagree": 5, "too_close_to_tell": 9}, "mean_difference": 0.0545, "mean_absolute_difference_as_percent_of_the_mean_size": 16.8, "mean_absolute_difference_in_changes_between_members_as_percent_of_their_mean_size": 60.2}}}]}